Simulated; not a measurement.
{"formula": "Rb2Cu(CO3)2", "space_group": "C2/m", "property": "a calculation that gave no result", "of": {"calculation": "magnetocrystalline anisotropy", "settings": {"functional": "r2SCAN", "self-consistent": false}}, "method": {"name": "magnetocrystalline anisotropy, for the crystal as relaxed in r²SCAN+U (U = 3 eV on Cu)", "program": "dft"}, "notes": ["The remaining notes are on the crystal's structure and ground state.", "In our tests on ten oxides and oxychlorides of divalent Cu, the gap in r²SCAN with a U missed measured ones by 0.4 eV on average, and was from 1.0 too narrow to 0.4 too wide.", "r²SCAN+U can choose the wrong magnetic order, or give one to a crystal that really has none."], "caution": "The crystal's structure or ground state is in some doubt; see the notes after the results.", "structure": {"cell": {"a": 11.786, "b": 4.919, "c": 6.527, "beta": 117}, "sites": [["Rb", "4i", 0.1893, 0, 0.6894], ["Cu", "2a", 0, 0, 0], ["C", "4i", 0.4943, 0, 0.2097], ["O", "4i", 0.3783, 0, 0.1583], ["O", "8j", 0.0594, 0.2747, 0.2407]], "relaxed_in": "r²SCAN+U (U = 3 eV on Cu)", "starting_structure": "a calculated one from the Alexandria database"}, "ground_state": {"method": "r²SCAN+U", "program": "dft", "energy_above_hull_meV_per_atom": 12, "magnetic_order": "antiferromagnetic"}, "notes_on_the_results": {"notes": ["The anisotropy is not settled, since second variation couldn't be solved, and self-consistent runs alone aren't made for an order of so low a symmetry. The finest k-mesh has 32 points, with a smearing of 0.05 eV.", "The remaining notes are on the crystal's structure and ground state.", "The crystal lies 12 meV per atom above another structure of this formula, one built by analogy with a form of K₂CuC₂O₆, in space group Fdd2."]}, "run_times": {"this_calculation": ["r²SCAN single point with force-theorem magnetic anisotropy, stopped by an error (22 atoms, 32 k-points, spin-polarised): 20 s on 16 vCPUs (AMD EPYC).", "r²SCAN single point (22 atoms, 32 k-points, spin-polarised): 25 s on 16 vCPUs (Intel Xeon).", "pymatgen, Ewald sums of magnetic dipoles: 1 s on 4 vCPUs (AMD EPYC).", "Together these used 12 vCPU-minutes."]}}